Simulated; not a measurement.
{"property": "adsorption energy", "adsorbate": "TiCl4", "adsorbate_name": "titanium tetrachloride", "adsorbate_formula": "Cl4Ti", "surface": "Mo(110), with half a layer of O in threefold hollows (2×1)", "series": ["Adsorption of compounds of Ti on Mo(110), with half a layer of O in threefold hollows (2×1), changing the ligands", "Adsorption of the compounds MCl4 on Mo(110), with half a layer of O in threefold hollows (2×1), changing the central atom M", "Adsorption of TiCl4 on metals with adsorbed O, changing the metal, with its usual cover of O", "Adsorption of TiCl4 on the metals, nitrides and oxides that meet in selective deposition, changing the surface"], "definition": "The energy of the slab with one adsorbate, less those of the relaxed clean slab and the free adsorbate, so that a negative one means binding. It has no zero-point, thermal or spin–orbit term.", "method": "Plane-wave PAW DFT, with a dipole correction and Gaussian smearing of 0.2 eV, extrapolated to none. r²SCAN+rVV10 relaxed the slabs at a cutoff of 570 eV with a Γ-centred 3×3 mesh. rev-vdW-DF2 and vdW-DF2 each relaxed the lowest structure and its references again, with no search of its own (so a looser form may be lower in it) and with the slab scaled to its own lattice, at 510 eV (570 for vdW-DF2). The free adsorbate is in a box, at Γ with 0.01 eV of smearing. The DFT code's cutoffs are the middle of a smooth edge, and its single points have its search for lower electronic states. The slab's runs have no spin, and that with the adsorbate was tested for a magnetic state.", "slab": "The slab was cut from the bulk crystal, with 4 atomic layers. The lowest 2 are held at the bulk's places. Its cell has 64 Mo and 8 O, and one adsorbate on one side, which is 0.89 per nm².", "search": "The learned potential PET-MAD with D3 and another learned potential proposed poses from 208 starts and 48 further moves. DFT took a few steps in 12 trials, and went on to relax 5. The search was for the whole molecule, and didn't look for its reactions, whose products may lie much lower. Starts were put in contact, so a barrier may lie between the gas and a structure here.", "known_errors": "This sort of face wasn't checked against measurements. On others r²SCAN+rVV10 mostly bound small adsorbates too strongly, with mean errors of 23% for atoms, radicals and CO on bare metals, 31% for other molecules there and 41% on bare conducting compounds. Against the RPA on its own structures, on Cu, Ru, Mo and TiN, r²SCAN+rVV10 bound molecules more strongly by 0.42 eV on average (44%, in 38 cases), and atoms and radicals by 0.45 eV (12%, in 17). rev-vdW-DF2 did so by 21% and 13%. In 70 random cases, two searches that were at least as thorough as this one differed by over 0.05 eV in five (by up to 1.2 eV, or about 50%), and in a sixth only one of them found a minimum with the molecule whole. So a lower structure is missed in a few per cent or more. In 25 cases, 1.3 to 2 times the area moved the energy by 0.02 eV on average (1%), and 0.19 at most. On ten metallic faces two more held layers moved CO's and O's energies by 0.06 eV on average (2%), and by 0.13 at most.", "notes": ["The pattern of O is borrowed from W(110)."], "doubts": ["Some of these results are doubtful; see the notes after them."], "adsorption_energy_eV": {"r²SCAN+rVV10": -2.1, "rev-vdW-DF2": -1.75, "vdW-DF2": -1.15}, "agreement": "The 3 functionals agree on the sign. They span 0.95 eV, or 45% of r²SCAN+rVV10's value.", "lower_product_from_another_start": {"about": "So in r²SCAN+rVV10 the whole adsorbate is at best metastable. The barrier to this wasn't calculated and may be high, and other products may lie lower.", "binding": "It is split into Cl2Ti (bonded to the surface's Mo and O) and 2 × Cl (bonded to the surface's Mo). Within the adsorbate 2 Ti–Cl bonds opened. Within the slab 1 Mo–O bond opened.", "energy_from_the_same_zero_eV": {"r²SCAN+rVV10": -3.24, "rev-vdW-DF2": -2.84, "vdW-DF2": -1.77}}, "in_r²SCAN+rVV10": {"geometry": {"about": "A bond here is a distance within 0.4 Å of the sum of two covalent radii, or 0.3 Å with H.", "binding": "Its Ti is bonded to 2 O of the surface; 1 of its Cl is bonded to 3 Mo of the surface; 1 of its Cl is bonded to 1 Mo of the surface.", "bonds_to_the_surface": {"adsorbate Ti (which had bonds to 4 Cl) to surface O (which had bonds to 3 Mo)": {"ang": [2.02, 2.08], "bond_index_ICOBI": [0.47, 0.41]}, "adsorbate Cl (which had bonds to 1 Ti) to surface Mo (which had 1 O among its neighbours)": {"ang": [2.6, 2.63, 2.68], "bond_index_ICOBI": [0.28, 0.25, 0.23]}, "adsorbate Cl (which had bonds to 1 Ti) to surface Mo (which had 2 O among its neighbours)": {"ang": [2.86], "bond_index_ICOBI": [0.1]}}, "height_of_its_lowest_Cl_over_the_outermost_O_ang": 0.97, "its_most_changed_bonds_free_and_adsorbed_ang": {"Ti–Cl": [[2.172, 2.693], [2.172, 2.362], [2.172, 2.209], [2.172, 2.208]]}, "largest_move_in_the_slab_but_for_H_ang": {"O": 0.18}, "shortest_distance_to_its_periodic_images_ang": 6.63}, "parts_of_the_energy_eV": {"straining_the_slab": 0.62, "straining_the_adsorbate": 2.11, "joining_the_two_in_those_shapes": -4.83}, "rVV10's_term_within_the_whole_eV": -0.69, "bader_charges_e": {"net_on_the_adsorbate's_atoms": -0.14, "at_its_closest_bonds_before_and_after": {"adsorbate Ti (which had bonds to 4 Cl)": [2.03, 2.09], "surface O (which had bonds to 3 Mo)": [-1.09, -1.19], "surface Mo (which had 1 O among its neighbours)": [0.37, 0.43], "adsorbate Cl (which had bonds to 1 Ti)": [-0.51, -0.6]}}, "dipole_of_the_free_adsorbate_debye": 0.0, "work_function_clean_and_covered_eV": [5.17, 5.55], "d_band_centre_of_the_clean_site_from_the_fermi_level_eV": {"Mo": -0.37}, "vibrations": {"about": "Harmonic and unscaled. The slab is fixed but for atoms bonded to the adsorbate (unless 6.5 or more times as heavy as their partner), so some modes are partly the slab's. The zero-point change is with all of it fixed. The adsorbed list has only modes with over 12% of their kinetic energy on the adsorbate, so it may lack the Ti–O stretching against the surface, in which mostly the slab's lighter atom moves. Modes against the surface are rough, and those under 100 cm⁻¹ aren't listed.", "free_per_cm": [505, 502, 502, 384, 133, 133, 133, 113, 113], "adsorbed_per_cm": [464, 430, 423, 297, 238, 223, 213, 194, 191, 176, 171, 167, 147, 145, 133, 131, 116, 105], "change_of_zero_point_energy_on_adsorption_eV": 0.01}, "other_relaxed_structures": [{"binding": "Its Ti is bonded to 2 O of the surface; 1 of its Cl is bonded to 2 Mo of the surface; 1 of its Cl is bonded to 1 Mo of the surface.", "closest_bonds": ["adsorbate Ti (which had bonds to 4 Cl) to surface O (which had bonds to 3 Mo), 2.05 Å", "adsorbate Ti (which had bonds to 4 Cl) to surface O (which had bonds to 3 Mo), 2.08 Å"], "energy_from_the_same_zero_eV": -2.06}], "structure": {"about": "In Å, from the slab's nearest atom, with z along the outward normal.", "cell_ang": [[10.891, 0.0, 0.0], [-3.63, 10.268, 0.0], [0.0, 0.0, 29.0]], "adsorbate": ["Ti -0.26 1.22 1.59", "Cl -1.23 2.62 3.00", "Cl -2.64 0.14 0.92", "Cl 0.21 -0.44 2.96", "Cl 1.92 2.06 1.27"], "nearest_atoms_of_the_slab": ["O 0.00 0.00 0.00", "O -0.88 2.45 0.03", "Mo -1.54 -0.95 -1.17", "Mo -2.51 1.67 -1.21", "Mo 3.00 1.65 -1.15", "Mo -4.17 -1.01 -1.21", "O 4.50 2.55 -0.05", "Mo 0.41 1.59 -1.31", "O -5.59 -0.06 -0.10", "Mo 2.10 4.28 -1.27", "Mo -5.07 1.58 -1.22", "O -4.68 -2.64 -0.07", "O 3.53 5.08 -0.08", "O 0.81 -2.62 -0.07"]}}, "as_the_other_functionals_relaxed_it": {"rev-vdW-DF2": {"lattice_longer_by_percent": 0.1, "bond_from_its_Ti_to_O_ang": 2.04}, "vdW-DF2": {"lattice_longer_by_percent": 2.7, "binding": "Its Ti is bonded to 2 O of the surface; 1 of its Cl is bonded to 2 Mo of the surface; 1 of its Cl is bonded to 1 Mo of the surface.", "bond_from_its_Ti_to_O_ang": 2.1}}, "orbital_levels_from_the_vacuum_eV": {"about": "An empty level within 1.2 eV of the vacuum is left out.", "r²SCAN+rVV10": {"free_adsorbate": {"highest_filled": -8.6, "lowest_empty": -4.53}}}, "notes_on_the_results": {"doubts": ["It counts as whole, but has 1 Ti–Cl bond stretched by over 18%, and so has gone part of the way to a reaction."]}, "runs_below": "They are those on the slab with its adsorbate, and any that ran out of memory. The references' had like inputs, and are left out with their warnings. The first steps were stopped after six on purpose, which the DFT code can call a failure.", "run_times": ["relaxations with a learned potential, and not DFT (77 atoms): 25 s on one shared H100.", "search for poses with the learned potential PET-MAD-S 1.6.0 and D3 (77 atoms): 813 s on 16 vCPUs (AMD EPYC).", "r²SCAN+rVV10 first steps from several poses in the DFT code, 4 runs (77 atoms): 613 to 2,243 s each on 8 vCPUs (AMD EPYC).", "r²SCAN+rVV10 relaxation, 4 runs (77 atoms): 260 to 528 s each on 8 vCPUs (AMD EPYC).", "r²SCAN+rVV10 forces at displaced structures, for vibrations, in the DFT code (77 atoms): 13,943 s on 8 vCPUs (AMD EPYC).", "r²SCAN+rVV10 single point, 3 runs (77 atoms): 177 to 1,250 s each on 16 vCPUs (AMD EPYC, Intel Xeon).", "run in the DFT code that needed more memory, 3 runs: 262 to 353 s each on 8 vCPUs (AMD EPYC).", "rev-vdW-DF2 relaxation, 2 runs (77 atoms): 440 to 554 s each on 8 vCPUs (AMD EPYC).", "rev-vdW-DF2 single point, 2 runs (77 atoms): 84 to 95 s each on 16 vCPUs (AMD EPYC).", "vdW-DF2 relaxation, 2 runs (77 atoms): 291 to 388 s each on 16 vCPUs (AMD EPYC).", "vdW-DF2 single point, 2 runs (77 atoms): 97 to 112 s each on 16 vCPUs (AMD EPYC, Intel Xeon)."]}